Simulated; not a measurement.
{"formula": "Mg3Bi2", "space_group": "P-3m1", "property": "Seebeck coefficient against doping and temperature", "of": {"carriers": "electrons"}, "method": {"name": "Boltzmann equation at a constant relaxation time, on r²SCAN's bands with spin–orbit coupling and without rVV10", "program": "The DFT code and BoltzTraP2 26.3.1", "known_error": "In our tests on six undoped semimetals at 300 K, it had the wrong sign in four, and missed the measured coefficients by 9 to 177 μV/K. In later tests with the DFT code on ScAs and WSi₂, whose bands overlap by over 1 eV, it had the right signs, and missed their small coefficients by up to 7 μV/K. Our only test on a doped crystal whose bands overlap by over 0.1 eV in r²SCAN was Cu₃SbSe₄, which is really a semiconductor, and there it missed measured coefficients by up to 340 μV/K."}, "notes": ["BoltzTraP2 interpolated the bands from 456 k-points that symmetry leaves distinct, and misses further points near the edges by about 2 meV.", "Each mass is that of one parabolic band with as many electrons and the same conductivity or Seebeck coefficient. Those are of the electrons alone, and count the undoped crystal's own among them.", "The values without an axis are for grains of all orientations side by side.", "While one sign of carrier conducts, the coefficient depends on how the relaxation time changes with energy, and not on its length. The second set of values has scattering in proportion to the density of states, which in doped crystals missed measurements by more, nearly always falling short, and sometimes had the wrong sign. Among undoped semimetals it had the measured sign in CoSi, NbP, NbAs, TaAs and ScAs, but on r²SCAN's bands not in Fe₂VAl.", "Doping only moves the Fermi level in the static crystal's bands, which is crude at 10²¹ per cm³. Phonon drag and polarons are left out, and whether the crystal can be so doped or so heated isn't calculated.", "The remaining notes are on the crystal's structure and ground state.", "Without spin–orbit coupling, the gap in r²SCAN+rVV10 of a compound of Pb, Bi or Po can be far wider than the real one, as it is in PbTe and Bi₂Te₃.", "With spin–orbit coupling a gap in r²SCAN+rVV10 is usually too narrow, so it needn't be nearer the real one than the gap without."], "caution": "Some of these results are doubtful; see the notes after them.", "values": {"net_doping_per_cm3": [1e+18, 1e+19, 1e+20, 1e+21], "seebeck_coefficient_microvolt_per_K": {"300 K": [-49, -50, -55, -32], "600 K": [-77, -79, -92, -60], "900 K": [-91, -93, -109, -83]}, "seebeck_coefficient_with_scattering_by_density_of_states_microvolt_per_K": {"300 K": [-45, -47, -49, -3], "600 K": [-55, -56, -58, -15], "900 K": [-52, -53, -57, -27]}, "seebeck_coefficient_by_axis_microvolt_per_K": {"a": {"300 K": [-71, -72, -69, -37], "600 K": [-103, -105, -112, -67], "900 K": [-117, -119, -133, -92]}, "c": {"300 K": [-26, -27, -36, -19], "600 K": [-44, -47, -62, -40], "900 K": [-54, -56, -72, -60]}}, "conductivity_over_relaxation_time_1e18_per_ohm_m_s": {"300 K": [14, 14, 20, 100], "600 K": [17, 18, 23, 100], "900 K": [23, 23, 27, 97]}, "conductivity_over_relaxation_time_by_axis_1e18_per_ohm_m_s": {"a": {"300 K": [11, 11, 17, 110], "600 K": [14, 15, 20, 110], "900 K": [20, 20, 25, 100]}, "c": {"300 K": [20, 21, 25, 91], "600 K": [23, 24, 28, 87], "900 K": [28, 28, 32, 83]}}, "undoped_seebeck_coefficient_microvolt_per_K": {"300 K": -49, "600 K": -76, "900 K": -91}, "undoped_seebeck_coefficient_with_scattering_by_density_of_states_microvolt_per_K": {"300 K": -45, "600 K": -55, "900 K": -52}, "undoped_seebeck_coefficient_by_axis_microvolt_per_K": {"a": {"300 K": -71, "600 K": -102, "900 K": -117}, "c": {"300 K": -26, "600 K": -44, "900 K": -54}}, "undoped_conductivity_over_relaxation_time_1e18_per_ohm_m_s": {"300 K": 14, "600 K": 17, "900 K": 22}, "undoped_conductivity_over_relaxation_time_by_axis_1e18_per_ohm_m_s": {"a": {"300 K": 10, "600 K": 14, "900 K": 20}, "c": {"300 K": 20, "600 K": 23, "900 K": 28}}, "undoped_carriers_of_each_sign_per_cm3": {"300 K": 6e+19, "600 K": 8.6e+19, "900 K": 1.3e+20}, "fermi_level_above_the_conduction_band_bottom_eV": {"300 K": [0.08, 0.08, 0.13, 0.4], "600 K": [0.08, 0.08, 0.12, 0.39], "900 K": [0.07, 0.07, 0.11, 0.38]}, "conductivity_mass_in_electron_masses": {"300 K": [0.19, 0.19, 0.2, 0.27], "600 K": [0.2, 0.2, 0.21, 0.28], "900 K": [0.22, 0.22, 0.23, 0.29]}, "seebeck_mass_in_electron_masses": {"300 K": [0.65, 0.65, 0.67, 1.1], "600 K": [0.7, 0.7, 0.73, 1.0], "900 K": [0.78, 0.78, 0.8, 0.99]}, "highest_power_factor_over_relaxation_time_1e10_W_per_m_K2_s": {"300 K": 10, "600 K": 37, "900 K": 68}, "doping_at_that_power_factor_per_cm3": {"300 K": 9e+20, "600 K": 7e+20, "900 K": 8e+20}, "seebeck_coefficient_at_that_power_factor_microvolt_per_K": {"300 K": -33, "600 K": -69, "900 K": -91}, "with_a_coefficient_of_at_least_100_microvolt_per_K": {"highest_power_factor_over_relaxation_time_1e10_W_per_m_K2_s": {"900 K": 67}, "doping_at_that_power_factor_per_cm3": {"900 K": 6e+20}, "seebeck_coefficient_at_that_power_factor_microvolt_per_K": {"900 K": -100}}, "overlap_of_these_bands_eV": 0.21}, "structure": {"cell": {"a": 4.647, "c": 7.373}, "sites": [["Mg", "1a", 0, 0, 0], ["Mg", "2d", "1/3", "2/3", 0.3711], ["Bi", "2d", "1/3", "2/3", 0.7773]], "relaxed_in": "r²SCAN+rVV10", "starting_structure": "a calculated one from the Materials Project"}, "ground_state": {"method": "r²SCAN+rVV10", "program": "dft", "energy_above_hull_meV_per_atom": 0, "magnetic_order": "none"}, "notes_on_the_results": {"notes": ["The undoped crystal's own electrons and holes change the coefficient by 10 μV/K or more up to 10²⁰ per cm³ at 300 K, up to 10²⁰ at 600 K and up to 10²⁰ at 900 K, and the second set's often at heavier doping and lower temperature too. Those values hang on the overlap, and on giving electrons and holes the same relaxation time. r²SCAN can close a real gap. HSE06 gives these bands no gap.", "The bands have an overlap of 0.21 eV, against a gap of 0.28 eV without spin–orbit coupling. A narrow gap or an overlap can change much with the method, and these results with it.", "Within 0.3 eV of their bottom, the conduction bands have minima at a point near k = (0.42, 0, 0.33) (6 valleys), at K (2 valleys, 0.22 eV higher) and at Γ (one valley, 0.23 eV higher). Here k is in the reciprocal axes of the conventional cell. Valleys with a barrier of under 15 meV between them count as one.", "The undoped values hang on the overlap, and the coefficient above all on the assumption that electrons and holes have the same relaxation time.", "The highest power factor is sought among the dopings of 10¹⁷ to 10²¹ per cm³ that give the coefficient the carriers' own sign, and leave the Fermi level within 0.5 eV of the overlap. At 300, 600 and 900 K its coefficient is under 100 μV/K in size, so the carriers' own conduction of heat would leave a poor thermoelectric.", "The remaining notes are on the crystal's structure and ground state.", "Spin–orbit coupling takes the ground state's density of states at the Fermi level from 0.00 to 0.03 per eV per atom."]}, "run_times": {"this_property": ["r²SCAN single point, 2 runs (5 atoms): 4 s (75 k-points) and 11 s (320 k-points) on 4 vCPUs (Intel Xeon).", "r²SCAN single point with band energies, 4 runs (5 atoms, 240 k-points): from 4 s (bands at 4 k-points) to 10 s (bands at 118 k-points) on 4 vCPUs, summing to 24 s.", "r²SCAN+SOC single point with band energies, 4 runs (5 atoms, 196 k-points): from 6 s (bands at 40 k-points) to 22 s (bands at 254 k-points) on 16 vCPUs (AMD EPYC), summing to 48 s.", "BoltzTraP2, band interpolation and Boltzmann transport (5 atoms, 5 bands, 456 irreducible k-points): 25 s on 4 vCPUs (AMD EPYC).", "BoltzTraP2, band interpolation and search for valleys (5 atoms, 5 bands, 456 irreducible k-points): 22 s on 4 vCPUs (AMD EPYC).", "Together these used 19 vCPU-minutes."]}}